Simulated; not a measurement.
{"formula": "NiS2O6F2", "space_group": "P-3", "property": "band gap", "method": {"name": "HSE06, without phonons or spin–orbit coupling", "program": "dft", "known_error": "In our tests on 44 magnetic insulators of 3d metals, HSE06 missed the measured gap, mostly an edge of absorption, by 0.7 eV on average, and was usually too wide."}, "notes": ["The least direct gap is taken within one spin.", "HSE06's band edges were sought on its k-mesh, at points where the ground state's bands lie at or near their edges, and where its own levels pointed to a narrower gap. So a place that symmetry doesn't fix is usually taken from those bands, and is only rough.", "Excitations within a partly filled d shell can absorb light far below this gap.", "Coordinates of k are in the reciprocal axes of the conventional cell.", "The remaining notes are on the crystal's structure and ground state.", "r²SCAN+U+rVV10 can choose the wrong magnetic order, or give one to a crystal that really has none."], "caution": "The crystal's structure or ground state is in some doubt; see the notes after the results.", "structure": {"cell": {"a": 4.89, "c": 6.679}, "sites": [["Ni", "1a", 0, 0, 0], ["S", "2d", "1/3", "2/3", 0.2304], ["O", "6g", 0.0622, 0.3645, 0.1803], ["F", "2d", "1/3", "2/3", 0.4634]], "relaxed_in": "r²SCAN+U+rVV10 (U = 2.4 eV on Ni)", "starting_structure": "a calculated one from the Alexandria database"}, "values": {"band_gap_eV": 5.92, "gap_type": "between opposite spins", "valence_top_at": "M", "conduction_bottom_at": "near k = (0.33, −0.25, 0.38)", "least_direct_gap_eV": 6.14, "least_direct_gap_at": "L", "sizes_of_the_largest_moments_within_atomic_spheres_μB": {"Ni": 1.76}}, "ground_state": {"method": "r²SCAN+U+rVV10", "program": "dft", "energy_above_hull_meV_per_atom": 0, "band_gap_eV": 4.58, "magnetic_order": "ferromagnetic", "kind_of_order_is_decided_in_this_method": false}, "notes_on_the_results": {"notes": ["The valence top is in the majority spin, and the conduction bottom in the other.", "The remaining notes are on the crystal's structure and ground state.", "The magnetic order is undecided, since the lowest states are too close to rank with confidence."]}, "run_times": {"this_property": ["HSE06 single point with band energies (11 atoms, 36 k-points, bands at 3 k-points, spin-polarised): 19 s on 16 vCPUs (AMD EPYC)."]}}